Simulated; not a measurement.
{"formula": "Pt3In7", "space_group": "Im-3m", "property": "electron–phonon coupling and superconductivity", "method": {"name": "Harmonic phonons and their coupling to the electrons by linear response in PBEsol, with spin–orbit coupling, and then the isotropic Eliashberg equations, with an assumed μ* of 0.13, the conventional value (arXiv:cond-mat/9604124), which we take at the phonons' root mean square energy", "program": "dft", "known_error": "In our tests on 11 heavy superconductors it gave 0.4 to 3.4 times the measured transition temperatures, and typically 0.8 times."}, "notes": ["The mesh of phonons stands for a supercell 16 Å wide. The electrons' smearing of 0.4 eV, with which the phonons were calculated, can hide a weak charge-density wave. For the sums over the Fermi surface, the phonons and their coupling were interpolated onto a much denser mesh.", "A transition temperature of zero means that none was found down to 0.1 K.", "It's in PBEsol since we don't run r²SCAN's linear response with spin–orbit coupling."], "caution": "Some of these results are doubtful; see the notes after them.", "values": {"electron_phonon_coupling_lambda": 0.25, "lambda_by_the_element_that_moves": {"Pt": 0.08, "In": 0.17}, "three_lowest_branches_share_of_lambda_percent": 9, "most_strongly_coupled_share_of_the_zone_that_gives_half_of_lambda_percent": 47, "superconducting_temperature_K": 0.0, "superconducting_temperature_at_other_mu_star_K": {"0.10": 0, "0.16": 0}, "superconducting_temperature_anisotropic_K": 0.0, "sommerfeld_coefficient_with_phonon_enhancement_mJ_per_K2_per_mol_of_formula_units": 6.8, "states_of_both_spins_at_fermi_level_per_eV_per_atom": 0.23, "plasma_energy_eV": 4.4, "root_mean_square_fermi_speed_1e6_m_per_s": 0.82, "coupling_weighted_logarithmic_mean_phonon_energy_meV": 10, "coupling_weighted_root_mean_square_phonon_energy_meV": 12, "lambda_times_mean_square_phonon_energy_meV2": 36, "phonon_energy_below_which_half_of_lambda_lies_meV": 10, "highest_phonon_energy_meV": 25}, "structure": {"cell": {"a": 9.506}, "sites": [["Pt", "12e", 0.3455, 0, 0], ["In", "12d", 0.25, 0, 0.5], ["In", "16f", 0.1626, 0.1626, 0.1626]], "relaxed_in": "r²SCAN", "starting_structure": "a measured one from the Crystallography Open Database"}, "ground_state": {"method": "r²SCAN", "program": "dft", "energy_above_hull_meV_per_atom": 14, "magnetic_order": "none"}, "notes_on_the_results": {"notes": ["The values aren't for the structure given, but for the one to which it relaxes again in PBEsol without spin–orbit coupling, where its volume is 1.9% smaller.", "With an eighth of the points on the mesh for the Fermi surface, λ comes out 1% lower. The full mesh's density of states is within 3% of the converged one. The phonons' own mesh wasn't refined."]}, "run_times": {"this_property": ["PBEsol single point, 2 runs (20 atoms): 5 s (3×3×3 k-mesh) and 10 s (6×6×6 k-mesh) on 4 vCPUs (Intel Xeon).", "PBEsol relaxation (20 atoms, 5×5×5 k-mesh, 5 steps): 10 s on 16 vCPUs (Intel Xeon).", "PBEsol+SOC DFPT electron–phonon coupling with its ground state, Boltzmann resistivity and Eliashberg equations (20 atoms, 4×4×4 k-mesh, 2×2×2 q-mesh, 10×10×10 fine k- and q-mesh): 1.7 h on 60 vCPUs (Intel Xeon).", "Together these used 104 vCPU-hours."]}}